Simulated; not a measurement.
{"formula": "Sr6NbO8", "space_group": "Fm-3m", "property": "orbital make-up of the electronic states", "method": {"name": "r²SCAN, with Löwdin's projections of the states", "program": "our DFT code", "known_error": "In our tests on 61 crystals, our DFT code and VASP agreed within 0.05 eV on a centre and 1 point on a share nine times in ten, but another choice of orbitals often changes a share by 10 to 60% of itself, and typically moves a centre by 0.1 eV, or by 0.3 for an early metal's d and 0.7 for a metal's p."}, "notes": ["Our DFT code projects the states on free atoms' orbitals, made orthogonal by Löwdin's method, and our own script averages over energy, so counts and shares are approximate.", "A shell's centre is the mean energy of the middle 80% of its filled states, over all its element's atoms, and its marks are the means around their 10% and 90% points. Its count includes its share of the bonds, so a formally empty shell has one too.", "What a shell has below the lowest energy that is counted, as in the 2s bands of N, O and F, is left out, so its count can be short.", "Energies are from the valence-band top, and states are counted down to −12 eV. A shell may have gaps between its marks, so its centre is a mean and needn't be a level. Weight in a distant band can pull a mark far out, and the centre too.", "The shares of the highest filled and the lowest empty state are means over any states that are degenerate with them. Those within 0.3 eV can differ, since a flatter band nearby can outweigh that state.", "The rest of the states lies in shells that aren't named, such as most elements' outer s, or in no orbital, as between the atoms. Most metals' empty p shells aren't projected on, so their neighbours' counts and shares take in part of that weight.", "The empty d shell of Sr is projected on for the shares, and not for the counts.", "The d shell of Sr is wide enough to take in part of the neighbours' states, so its weight in the filled states can be too high.", "The remaining notes are on the crystal's structure and ground state.", "r²SCAN can choose the wrong magnetic order, or give one to a crystal that really has none."], "caution": "The crystal's structure or ground state is in some doubt; see the notes after the results.", "structure": {"cell": {"a": 10.1}, "sites": [["Sr", "24d", 0, 0.25, 0.25], ["Nb", "4a", 0, 0, 0], ["O", "8c", 0.25, 0.25, 0.25], ["O", "24e", 0.2092, 0, 0]], "relaxed_in": "r²SCAN", "starting_structure": "a calculated one from the Alexandria database"}, "values": {"filled_shells": {"Nb 4d": {"electrons_per_atom": 2.9, "centre_eV": -5.01, "lower_mark_eV": -6.6, "upper_mark_eV": -0.1}, "O 2p": {"electrons_per_atom": 5.3, "centre_eV": -4.88, "lower_mark_eV": -6.1, "upper_mark_eV": -4.0}}, "shares_within_0.3_eV_of_the_valence_band_top_percent": {"Nb 4d": 64, "O 2p": 22, "Sr 4d": 10, "the rest": 4}, "shares_within_0.3_eV_of_the_conduction_band_bottom_percent": {"Nb 4d": 43, "Sr 4d": 34, "O 2p": 13, "the rest": 9}, "shares_of_the_highest_filled_state_percent": {"Nb 4d": 68, "O 2p": 24, "Sr 4d": 3, "the rest": 5}, "shares_of_the_lowest_empty_state_percent": {"Sr 4d": 50, "Nb 4d": 37, "O 2p": 10, "the rest": 3}}, "ground_state": {"method": "r²SCAN", "program": "our DFT code", "energy_above_hull_meV_per_atom": 65, "magnetic_order": "antiferromagnetic"}, "notes_on_the_results": {"notes": ["The remaining notes are on the crystal's structure and ground state.", "A distortion to a lower symmetry strains the crystal by up to 0.6% and shifts atoms by up to 0.07 Å, which is averaged out in the structure that is given.", "Without a U, the gap in r²SCAN of a compound with moments on an open d shell can be several times too narrow."]}, "run_times": {"this_property": ["Our DFT code, r²SCAN single point with density of states, 2 runs (30 atoms, 48 k-points, 384-point k-mesh for the density of states, spin-polarised): 2.0 to 2.4 min each on 16 vCPUs (AMD EPYC).", "Of these, the runs added for the analysis of the shells (methods run: r²SCAN) used 39 vCPU-minutes.", "Of these, the runs added for the analysis of the band edges (methods run: r²SCAN) used 32 vCPU-minutes.", "A calculation may also rest on runs that weren't added for it."]}}